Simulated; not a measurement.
{"formula": "HfRhGa", "space_group": "P-62m", "property": "relaxed structure and formation energy", "method": {"name": "r²SCAN", "program": "dft", "known_error": "On alloys and other crystals with few anions or none in our tests, it missed measured formation enthalpies by 0.05 eV per atom and volumes by 1.5% on average. Its competing phases and elements may have used one too. Put on one zero, their energies agreed within 0.13 meV per atom in nine of ten, but about one magnetic run in fifty ended in another state."}, "notes": ["A learned potential took the relaxation's first steps, and DFT finished it. No distortion of lower symmetry was looked for, except any that an order of spins or orbitals brings, so the crystal may be unstable against one.", "The values with spin–orbit coupling rest on a further run, with no atom moved. All the others leave it out.", "The hull is built from a list of measured and predicted phases of these elements, in the same method. Most of those were relaxed by a learned potential and then loosely by DFT, which in a few left the potential's cell as it was.", "In our tests the cohesive energies of 22 transition metals missed by 0.4 eV per atom on average, and a compound carries its elements' errors in proportion.", "The states at the Fermi level are averaged over about 0.1 eV.", "A label such as Rh1 counts that element's sites, in the structure's order.", "The formation energy is relative to hcp Hf, fcc Rh and α-Ga.", "Our list of phases has no other structure of this formula, so none was compared."], "values": {"formation_energy_eV_per_atom": -0.873, "energy_above_hull_meV_per_atom": 0, "cohesive_energy_eV_per_atom": 5.75, "band_gap_eV": 0.0, "states_at_fermi_level_per_eV_per_atom": 0.7, "unenhanced_sommerfeld_coefficient_mJ_per_K2_per_mol_of_atoms": 1.65, "density_g_per_cm3": 11.77, "volume_Å3_per_atom": 16.51, "magnetic_order": "none", "formation_energy_with_spin_orbit_eV_per_atom": -0.875, "band_gap_with_spin_orbit_eV": 0.0, "states_at_fermi_level_with_spin_orbit_per_eV_per_atom": 0.65, "dimensions_of_bonding": 3, "is_polar": false, "nearest_neighbours_Å": {"Rh–Ga": 2.58, "Hf–Rh": 2.77}, "neighbours": {"Hf": "5 Rh (4 at 2.77 and 1 at 2.83 Å), 6 Ga (2 at 2.92 and 4 at 3.00 Å) and 2 Hf at 3.24 Å", "Rh1": "6 Ga at 2.58 Å and 3 Hf at 2.83 Å", "Rh2": "3 Ga at 2.66 Å, 6 Hf at 2.77 Å and 2 Rh at 3.24 Å", "Ga": "4 Rh (2 at 2.58 and 2 at 2.66 Å), 6 Hf (2 at 2.92 and 4 at 3.00 Å) and 2 Ga at 3.24 Å"}, "lowest_mixture_of_other_formulas": [{"formula": "Rh2HfGa", "space_group": "I4/mmm", "share_of_atoms": 0.667, "formation_energy_eV_per_atom": -0.979, "structure_is_from": "OQMD"}, {"formula": "HfGa", "space_group": "I4_1/amd", "share_of_atoms": 0.333, "formation_energy_eV_per_atom": -0.604, "structure_is_by_analogy": true}], "energy_above_that_mixture_meV_per_atom": -19}, "structure": {"cell": {"a": 7.28, "c": 3.237}, "sites": [["Hf", "3f", 0.3894, 0, 0], ["Rh", "1a", 0, 0, 0], ["Rh", "2d", "1/3", "2/3", 0.5], ["Ga", "3g", 0.7239, 0, 0.5]], "relaxed_in": "r²SCAN", "before_relaxation": {"source": "a calculated one from the Materials Project", "space_group": "P-62m", "cell": {"a": 7.265, "c": 3.24}, "sites": [["Hf", "3f", 0.3903, 0, 0], ["Rh", "1a", 0, 0, 0], ["Rh", "2d", "1/3", "2/3", 0.5], ["Ga", "3g", 0.7245, 0, 0.5]]}}, "notes_on_the_results": {"notes": ["The HfGa in the mixture lies 29 meV per atom below a measured form, which is in space group Pbcm (COD 1522450).", "The relaxed crystal is itself among the listed phases, one from the Materials Project, and the Materials Project or the COD lists a sample in its space group.", "No lower state came from starting with parallel or opposed spins."]}, "run_times": {"relaxation_and_ground_state": ["r²SCAN single point, 10 runs: from 7 s (9 atoms, 275 k-points, light settings) to 42 s (9 atoms, 275 k-points, spin-polarised, light settings) on 4 vCPUs, summing to 3.2 min.", "r²SCAN single point, 2 runs (18 atoms, spin-polarised, light settings): 36 s (216 k-points) and 41 s (198 k-points) on 16 vCPUs (AMD EPYC).", "r²SCAN relaxation (9 atoms, 300 k-points, 7 steps): 44 s on 4 vCPUs (AMD EPYC).", "r²SCAN relaxation (9 atoms, 735 k-points, 6 steps): 19 s on 16 vCPUs (AMD EPYC).", "r²SCAN single point with band energies (9 atoms, 432 k-points, bands at 144 k-points): 12 s on 16 vCPUs (AMD EPYC).", "r²SCAN single point with density of states (9 atoms, 144 k-points, 1,152-point k-mesh for the density of states): 14 s on 4 vCPUs (AMD EPYC).", "r²SCAN+SOC single point with density of states (9 atoms, 144 k-points, 1,152-point k-mesh for the density of states): 28 s on 16 vCPUs (AMD EPYC).", "Together these used 53 vCPU-minutes."]}}